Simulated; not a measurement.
{"material": "amorphous Ti₀.₈Sc₀.₂O₁.₃₈N₀.₃₅ on GaN", "family": "amorphous insulators on GaN and silicon carbide", "design": {"channel": "GaN", "host": "Ti", "guest": "Sc", "share": 0.2, "nitrogen": 0.2}, "what": "one periodic stack of amorphous Ti₀.₈Sc₀.₂O₁.₃₈N₀.₃₅ and GaN(0001), with two interfaces", "formula": "Ga120Sc8Ti33H18N136O63", "method": "Quenched from the melt with the learned potential PET-MAD, and partly relaxed in r²SCAN with the channel's inner planes held. The barriers use this stack's line-up, HSE06 edges for the channel, and dielectric-dependent PBE0 edges for the vibrating glass. The channel is two mirrored halves, whose backs are capped with hydrogen and face each other across a gap.", "check_against_measurements": {"summary": "Barriers for holes were compared with 18 photoemission values from three groups, mostly of simple oxides on GaN. A change of insulator within one group's values was 0.63 eV off, against 1.03 eV for predicting no change, but among the metal oxides alone it was hardly better than predicting no change. Barriers for electrons failed the same check (1.6 eV off, no better than no change), and oxynitrides, the interface's own dipole and the other properties are unchecked.", "properties": {"barrier for holes": {"bar": "missed, with an error in a change of 0.63 eV, where 0.5 was allowed and predicting no change gives 1.03", "least_change_taken_as_resolved": "0.65 eV"}}, "failed": {"barrier for electrons": "an error in a change of 1.63 eV, against a bar of 0.50 and 1.60 for predicting no change"}}, "known_limit": "Against 12 measured cases on GaN and SiC, ten of this method's conduction edges were within about 0.8 eV, as often high as low. MgO's was about 3 eV too low, and that of an oxide of Al and Ti 1.5 eV too high. So a change in the barrier for electrons between insulators was no better than predicting none.", "caveats": ["By our own rule, a cell is partly crystallised if its cations' strongest Bragg peak is over half a perfect crystal's. Glassy ones have 0.15 to 0.4 of it, and some lie between.", "The hybrid's gaps of these glasses can miss those of real films by about 2 eV either way. Silica's is 9.9 eV against a measured 8.9 (Afanas'ev and Stesmans, 2000), and MgO's barriers on GaN are 2.3 eV for holes and 0.1 for electrons, against a measured 1.2 and 2.8 (Supardan and colleagues, 2019)."], "against_photoemission": "This very pair wasn't compared. In the check's TiO₂ on GaN, the insulator's conduction edge over the channel's valence edge is 0.53 eV above one group's measured value, and the barrier for holes is 0.34 eV above one group's measured value. Nitrogen moves the valence edge, and this design may miss by another amount.", "quench_ps": 13.8, "partly_crystallised": false, "strongest_bragg_peak_of_the_cations": 0.291, "barriers_ev": {"electrons": 0.126, "holes": 0.243}, "r2scan_gap_at_one_k_point_ev": 2.19, "largest_force_left_ev_angstrom": 0.106, "structure_from_learned_potential": {"lattice_angstrom": [[9.567, 5.524, 0.0], [-9.567, 5.524, 0.0], [0.0, 0.0, 44.183]], "sites_fractional": [["Ga", 0.9978, 0.4947, 0.6342], ["Ga", 0.167, 0.8282, 0.6378], ["Ga", 0.9971, 0.9944, 0.6353], ["Ga", 0.1666, 0.329, 0.6362], ["Ga", 0.3325, 0.6634, 0.634], ["Ga", 0.3315, 0.1613, 0.6355], ["Ga", 0.5009, 0.496, 0.6361], ["Ga", 0.6678, 0.8332, 0.6332], ["Ga", 0.5003, 0.9969, 0.6333], ["Ga", 0.6646, 0.3248, 0.634], ["Ga", 0.8324, 0.6602, 0.634], ["Ga", 0.8341, 0.1628, 0.6358], ["N", 0.1639, 0.6628, 0.6205], ["N", 0.3306, 0.995, 0.6209], ["N", 0.165, 0.1619, 0.6214], ["N", 0.3335, 0.4951, 0.6214], ["N", 0.4993, 0.83, 0.6194], ["N", 0.498, 0.3276, 0.6211], ["N", 0.6663, 0.6636, 0.6211], ["N", 0.8349, 0.9982, 0.6196], ["N", 0.6685, 0.1617, 0.6196], ["N", 0.8305, 0.4934, 0.6197], ["N", 0.0009, 0.8292, 0.6214], ["N", 0.0013, 0.3295, 0.6209], ["Ga", 0.1661, 0.6668, 0.5765], ["Ga", 0.3322, 0.999, 0.5766], ["Ga", 0.1662, 0.166, 0.5768], ["Ga", 0.3333, 0.4991, 0.5767], ["Ga", 0.4997, 0.8332, 0.5757], ["Ga", 0.4996, 0.3323, 0.5765], ["Ga", 0.6664, 0.6661, 0.5764], ["Ga", 0.8339, 0.0002, 0.576], ["Ga", 0.6675, 0.1661, 0.5759], ["Ga", 0.8331, 0.499, 0.5759], ["Ga", 0.0006, 0.8329, 0.5768], ["Ga", 0.0004, 0.3326, 0.5766], ["N", 0.0, 0.5, 0.5618], ["N", 0.1667, 0.8333, 0.5618], ["N", 0.0, 0.0, 0.5618], ["N", 0.1667, 0.3333, 0.5618], ["N", 0.3333, 0.6667, 0.5618], ["N", 0.3333, 0.1667, 0.5618], ["N", 0.5, 0.5, 0.5618], ["N", 0.6667, 0.8333, 0.5618], ["N", 0.5, 0.0, 0.5618], ["N", 0.6667, 0.3333, 0.5618], ["N", 0.8333, 0.6667, 0.5618], ["N", 0.8333, 0.1667, 0.5618], ["Ga", 0.0, 0.5, 0.5175], ["Ga", 0.1667, 0.8333, 0.5175], ["Ga", 0.0, 0.0, 0.5175], ["Ga", 0.1667, 0.3333, 0.5175], ["Ga", 0.3333, 0.6667, 0.5175], ["Ga", 0.3333, 0.1667, 0.5175], ["Ga", 0.5, 0.5, 0.5175], ["Ga", 0.6667, 0.8333, 0.5175], ["Ga", 0.5, 0.0, 0.5175], ["Ga", 0.6667, 0.3333, 0.5175], ["Ga", 0.8333, 0.6667, 0.5175], ["Ga", 0.8333, 0.1667, 0.5175], ["N", 0.1667, 0.6667, 0.503], ["N", 0.3333, 1.0, 0.503], ["N", 0.1667, 0.1667, 0.503], ["N", 0.3333, 0.5, 0.503], ["N", 0.5, 0.8333, 0.503], ["N", 0.5, 0.3333, 0.503], ["N", 0.6667, 0.6667, 0.503], ["N", 0.8333, 1.0, 0.503], ["N", 0.6667, 0.1667, 0.503], ["N", 0.8333, 0.5, 0.503], ["N", 0.0, 0.8333, 0.503], ["N", 1.0, 0.3333, 0.503], ["Ga", 0.1667, 0.6667, 0.4587], ["Ga", 0.3333, 1.0, 0.4587], ["Ga", 0.1667, 0.1667, 0.4587], ["Ga", 0.3333, 0.5, 0.4587], ["Ga", 0.5, 0.8333, 0.4587], ["Ga", 0.5, 0.3333, 0.4587], ["Ga", 0.6667, 0.6667, 0.4587], ["Ga", 0.8333, 1.0, 0.4587], ["Ga", 0.6667, 0.1667, 0.4587], ["Ga", 0.8333, 0.5, 0.4587], ["Ga", 0.0, 0.8333, 0.4587], ["Ga", 1.0, 0.3333, 0.4587], ["N", 0.0, 0.5, 0.4442], ["N", 0.1667, 0.8333, 0.4442], ["N", 0.0, 0.0, 0.4442], ["N", 0.1667, 0.3333, 0.4442], ["N", 0.3333, 0.6667, 0.4442], ["N", 0.3333, 0.1667, 0.4442], ["N", 0.5, 0.5, 0.4442], ["N", 0.6667, 0.8333, 0.4442], ["N", 0.5, 0.0, 0.4442], ["N", 0.6667, 0.3333, 0.4442], ["N", 0.8333, 0.6667, 0.4442], ["N", 0.8333, 0.1667, 0.4442], ["Ga", 0.0, 0.5, 0.3999], ["Ga", 0.1667, 0.8333, 0.3999], ["Ga", 0.0, 0.0, 0.3999], ["Ga", 0.1667, 0.3333, 0.3999], ["Ga", 0.3333, 0.6667, 0.3999], ["Ga", 0.3333, 0.1667, 0.3999], ["Ga", 0.5, 0.5, 0.3999], ["Ga", 0.6667, 0.8333, 0.3999], ["Ga", 0.5, 0.0, 0.3999], ["Ga", 0.6667, 0.3333, 0.3999], ["Ga", 0.8333, 0.6667, 0.3999], ["Ga", 0.8333, 0.1667, 0.3999], ["N", 0.1667, 0.6667, 0.3854], ["N", 0.3333, 1.0, 0.3854], ["N", 0.1667, 0.1667, 0.3854], ["N", 0.3333, 0.5, 0.3854], ["N", 0.5, 0.8333, 0.3854], ["N", 0.5, 0.3333, 0.3854], ["N", 0.6667, 0.6667, 0.3854], ["N", 0.8333, 1.0, 0.3854], ["N", 0.6667, 0.1667, 0.3854], ["N", 0.8333, 0.5, 0.3854], ["N", 0.0, 0.8333, 0.3854], ["N", 1.0, 0.3333, 0.3854], ["H", 0.3333, 1.0, 0.3623], ["H", 0.1667, 0.1667, 0.3623], ["H", 0.3333, 0.5, 0.3623], ["H", 0.5, 0.8333, 0.3623], ["H", 0.6667, 0.6667, 0.3623], ["H", 0.6667, 0.1667, 0.3623], ["H", 0.8333, 0.5, 0.3623], ["H", 0.0, 0.8333, 0.3623], ["H", 1.0, 0.3333, 0.3623], ["Ga", 0.9984, 0.4984, 0.0013], ["Ga", 0.1581, 0.8268, 0.9929], ["Ga", 0.0003, 0.0019, 0.0034], ["Ga", 0.1667, 0.3344, 0.0016], ["Ga", 0.3309, 0.6679, 0.0026], ["Ga", 0.3368, 0.1675, 0.0021], ["Ga", 0.4982, 0.5041, 0.0003], ["Ga", 0.662, 0.8326, 0.9988], ["Ga", 0.5013, 0.0052, 0.9989], ["Ga", 0.6693, 0.3402, 0.9992], ["Ga", 0.83, 0.6709, 0.0005], ["Ga", 0.8324, 0.1675, 0.0008], ["N", 0.1646, 0.6698, 0.0141], ["N", 0.3273, 0.9928, 0.0122], ["N", 0.1686, 0.1675, 0.016], ["N", 0.3322, 0.5016, 0.0153], ["N", 0.4989, 0.837, 0.0143], ["N", 0.5003, 0.3381, 0.0147], ["N", 0.6629, 0.6694, 0.0155], ["N", 0.8294, 0.9977, 0.0147], ["N", 0.6671, 0.1724, 0.0146], ["N", 0.8351, 0.5056, 0.0145], ["N", 0.0018, 0.8335, 0.0136], ["N", 0.9989, 0.3313, 0.0152], ["Ga", 0.1662, 0.6682, 0.0583], ["Ga", 0.3317, 0.9971, 0.0575], ["Ga", 0.1675, 0.1669, 0.0596], ["Ga", 0.3337, 0.5001, 0.0593], ["Ga", 0.5007, 0.8345, 0.0586], ["Ga", 0.5005, 0.3344, 0.0588], ["Ga", 0.6663, 0.6673, 0.059], ["Ga", 0.8322, 0.9993, 0.0589], ["Ga", 0.6664, 0.1675, 0.0586], ["Ga", 0.8333, 0.5005, 0.0587], ["Ga", 0.0014, 0.8325, 0.0582], ["Ga", 0.9998, 0.3329, 0.0591], ["N", 0.0, 0.5, 0.0733], ["N", 0.1667, 0.8333, 0.0733], ["N", 0.0, 0.0, 0.0733], ["N", 0.1667, 0.3333, 0.0733], ["N", 0.3333, 0.6667, 0.0733], ["N", 0.3333, 0.1667, 0.0733], ["N", 0.5, 0.5, 0.0733], ["N", 0.6667, 0.8333, 0.0733], ["N", 0.5, 0.0, 0.0733], ["N", 0.6667, 0.3333, 0.0733], ["N", 0.8333, 0.6667, 0.0733], ["N", 0.8333, 0.1667, 0.0733], ["Ga", 0.0, 0.5, 0.1176], ["Ga", 0.1667, 0.8333, 0.1176], ["Ga", 0.0, 0.0, 0.1176], ["Ga", 0.1667, 0.3333, 0.1176], ["Ga", 0.3333, 0.6667, 0.1176], ["Ga", 0.3333, 0.1667, 0.1176], ["Ga", 0.5, 0.5, 0.1176], ["Ga", 0.6667, 0.8333, 0.1176], ["Ga", 0.5, 0.0, 0.1176], ["Ga", 0.6667, 0.3333, 0.1176], ["Ga", 0.8333, 0.6667, 0.1176], ["Ga", 0.8333, 0.1667, 0.1176], ["N", 0.1667, 0.6667, 0.1321], ["N", 0.3333, 1.0, 0.1321], ["N", 0.1667, 0.1667, 0.1321], ["N", 0.3333, 0.5, 0.1321], ["N", 0.5, 0.8333, 0.1321], ["N", 0.5, 0.3333, 0.1321], ["N", 0.6667, 0.6667, 0.1321], ["N", 0.8333, 1.0, 0.1321], ["N", 0.6667, 0.1667, 0.1321], ["N", 0.8333, 0.5, 0.1321], ["N", 0.0, 0.8333, 0.1321], ["N", 1.0, 0.3333, 0.1321], ["Ga", 0.1667, 0.6667, 0.1763], ["Ga", 0.3333, 1.0, 0.1763], ["Ga", 0.1667, 0.1667, 0.1763], ["Ga", 0.3333, 0.5, 0.1763], ["Ga", 0.5, 0.8333, 0.1763], ["Ga", 0.5, 0.3333, 0.1763], ["Ga", 0.6667, 0.6667, 0.1763], ["Ga", 0.8333, 1.0, 0.1763], ["Ga", 0.6667, 0.1667, 0.1763], ["Ga", 0.8333, 0.5, 0.1763], ["Ga", 0.0, 0.8333, 0.1763], ["Ga", 1.0, 0.3333, 0.1763], ["N", 0.0, 0.5, 0.1908], ["N", 0.1667, 0.8333, 0.1908], ["N", 0.0, 0.0, 0.1908], ["N", 0.1667, 0.3333, 0.1908], ["N", 0.3333, 0.6667, 0.1908], ["N", 0.3333, 0.1667, 0.1908], ["N", 0.5, 0.5, 0.1908], ["N", 0.6667, 0.8333, 0.1908], ["N", 0.5, 0.0, 0.1908], ["N", 0.6667, 0.3333, 0.1908], ["N", 0.8333, 0.6667, 0.1908], ["N", 0.8333, 0.1667, 0.1908], ["Ga", 0.0, 0.5, 0.2351], ["Ga", 0.1667, 0.8333, 0.2351], ["Ga", 0.0, 0.0, 0.2351], ["Ga", 0.1667, 0.3333, 0.2351], ["Ga", 0.3333, 0.6667, 0.2351], ["Ga", 0.3333, 0.1667, 0.2351], ["Ga", 0.5, 0.5, 0.2351], ["Ga", 0.6667, 0.8333, 0.2351], ["Ga", 0.5, 0.0, 0.2351], ["Ga", 0.6667, 0.3333, 0.2351], ["Ga", 0.8333, 0.6667, 0.2351], ["Ga", 0.8333, 0.1667, 0.2351], ["N", 0.1667, 0.6667, 0.2496], ["N", 0.3333, 1.0, 0.2496], ["N", 0.1667, 0.1667, 0.2496], ["N", 0.3333, 0.5, 0.2496], ["N", 0.5, 0.8333, 0.2496], ["N", 0.5, 0.3333, 0.2496], ["N", 0.6667, 0.6667, 0.2496], ["N", 0.8333, 1.0, 0.2496], ["N", 0.6667, 0.1667, 0.2496], ["N", 0.8333, 0.5, 0.2496], ["N", 0.0, 0.8333, 0.2496], ["N", 1.0, 0.3333, 0.2496], ["H", 0.3333, 1.0, 0.2727], ["H", 0.1667, 0.1667, 0.2727], ["H", 0.3333, 0.5, 0.2727], ["H", 0.5, 0.8333, 0.2727], ["H", 0.6667, 0.6667, 0.2727], ["H", 0.6667, 0.1667, 0.2727], ["H", 0.8333, 0.5, 0.2727], ["H", 0.0, 0.8333, 0.2727], ["H", 1.0, 0.3333, 0.2727], ["O", 0.3676, 0.9956, 0.7795], ["Ti", 0.3241, 0.0055, 0.7028], ["N", 0.5125, 0.9267, 0.8567], ["Sc", 0.2333, 0.0714, 0.8727], ["N", 0.8426, 0.1529, 0.6788], ["O", 0.5087, 0.6643, 0.7183], ["O", 0.5852, 0.9931, 0.7956], ["O", 0.6077, 0.5818, 0.7583], ["O", 0.1607, 0.3112, 0.6788], ["O", 0.2221, 0.2039, 0.9057], ["N", 0.5016, 0.1047, 0.7285], ["O", 0.0237, 0.4874, 0.9607], ["O", 0.4071, 0.7888, 0.9082], ["O", 0.5334, 0.0387, 0.9576], ["Ti", 0.4807, 0.681, 0.9377], ["O", 0.3729, 0.08, 0.9034], ["O", 0.6127, 0.0891, 0.905], ["Ti", 0.8402, 0.0083, 0.6996], ["N", 0.3389, 0.6819, 0.6762], ["Sc", 0.1295, 0.7101, 0.8429], ["O", 0.821, 0.1448, 0.9592], ["O", 0.8302, 0.5977, 0.9121], ["O", 0.5067, 0.7172, 0.8292], ["O", 0.7996, 0.6983, 0.9603], ["O", 0.9836, 0.5016, 0.8443], ["Ti", 0.4154, 0.9444, 0.8904], ["Ti", 0.3242, 0.6393, 0.7999], ["O", 0.9557, 0.2032, 0.7903], ["N", 0.1139, 0.5104, 0.7272], ["Ti", 0.03, 0.1246, 0.7686], ["O", 0.6802, 0.3113, 0.6758], ["O", 0.0542, 0.8125, 0.8163], ["Sc", 0.1521, 0.9276, 0.7785], ["O", 0.5131, 0.5515, 0.9581], ["O", 0.7215, 0.5092, 0.8405], ["O", 0.209, 0.4293, 0.8998], ["Ti", 0.9985, 0.3351, 0.7066], ["O", 0.485, 0.6133, 0.8963], ["O", 0.0865, 0.3414, 0.8409], ["Ti", 0.3616, 0.3906, 0.8924], ["O", 0.6376, 0.2992, 0.8792], ["O", 0.514, 0.4831, 0.6772], ["O", 0.7955, 0.0604, 0.8481], ["O", 0.363, 0.8382, 0.7217], ["O", 0.3113, 0.1441, 0.6783], ["O", 0.5038, 0.015, 0.6753], ["Ti", 0.899, 0.9783, 0.8693], ["Ti", 0.3741, 0.3489, 0.7759], ["Sc", 0.8365, 0.4833, 0.8763], ["O", 0.1871, 0.016, 0.7262], ["N", 0.1702, 0.8265, 0.682], ["Sc", 0.9819, 0.8066, 0.704], ["O", 0.1289, 0.7629, 0.7562], ["O", 0.3275, 0.4578, 0.7986], ["O", 0.9522, 0.696, 0.8646], ["O", 0.3254, 0.6545, 0.9596], ["O", 0.8872, 0.3088, 0.8842], ["O", 0.1242, 0.5439, 0.7926], ["Ti", 0.6495, 0.1463, 0.7022], ["O", 0.8295, 0.3141, 0.7202], ["Ti", 0.0865, 0.4402, 0.8754], ["N", 0.0181, 0.1664, 0.7261], ["Ti", 0.4356, 0.7139, 0.8681], ["Ti", 0.681, 0.022, 0.9375], ["N", 0.3447, 0.3433, 0.7322], ["Ti", 0.4836, 0.9587, 0.7552], ["O", 0.9889, 0.4839, 0.6768], ["O", 0.0709, 0.5879, 0.9001], ["N", 0.7942, 0.8281, 0.8437], ["O", 0.9685, 0.9365, 0.7726], ["O", 0.191, 0.317, 0.9609], ["N", 0.2124, 0.1841, 0.7883], ["Ti", 0.859, 0.7082, 0.8304], ["Ti", 0.0384, 0.5755, 0.7576], ["N", 0.6679, 0.3789, 0.9579], ["Ti", 0.7021, 0.4744, 0.7683], ["Sc", 0.5278, 0.2111, 0.9295], ["Ti", 0.2082, 0.683, 0.7007], ["O", 0.6574, 0.4334, 0.7264], ["N", 0.3469, 0.3176, 0.8542], ["Ti", 0.6672, 0.8977, 0.823], ["O", 0.0161, 0.0181, 0.961], ["N", 0.6402, 0.839, 0.9542], ["Ti", 0.1508, 0.6253, 0.9392], ["O", 0.7087, 0.8651, 0.7852], ["O", 0.8226, 0.8283, 0.7243], ["Ti", 0.1938, 0.266, 0.8286], ["O", 0.3402, 0.1674, 0.9597], ["O", 0.9718, 0.9711, 0.6776], ["N", 0.7074, 0.2454, 0.8295], ["O", 0.652, 0.9819, 0.7236], ["Ti", 0.5881, 0.3097, 0.8387], ["O", 0.0771, 0.091, 0.8491], ["O", 0.5446, 0.3517, 0.7908], ["Ti", 0.5094, 0.8019, 0.6991], ["Ti", 0.8184, 0.4767, 0.698], ["Ti", 0.6715, 0.5211, 0.9381], ["Ti", 0.0299, 0.7648, 0.9059], ["Ti", 0.2006, 0.206, 0.7067], ["O", 0.3038, 0.7992, 0.8173], ["Ti", 0.5184, 0.4981, 0.7171], ["O", 0.9193, 0.6098, 0.7273], ["O", 0.7964, 0.9812, 0.9058], ["O", 0.2581, 0.6128, 0.8564], ["Ti", 0.1848, 0.1683, 0.9455], ["Ti", 0.7239, 0.1705, 0.8673], ["O", 0.8161, 0.6597, 0.7878], ["Sc", 0.9324, 0.3593, 0.8099], ["O", 0.4079, 0.7423, 0.7701], ["O", 0.8429, 0.6365, 0.6757], ["N", 0.1238, 0.7759, 0.9483], ["O", 0.51, 0.3913, 0.9132], ["Sc", 0.8569, 0.8784, 0.9358], ["O", 0.8559, 0.4453, 0.7773], ["O", 0.2157, 0.8607, 0.8772], ["N", 0.9984, 0.9114, 0.9002], ["Ti", 0.4416, 0.9836, 0.8193], ["O", 0.4076, 0.1111, 0.84], ["O", 0.6712, 0.8584, 0.6749], ["Ti", 0.7694, 0.7729, 0.7631]]}, "structure_after_r2scan": {"lattice_angstrom": [[9.567, 5.524, 0.0], [-9.567, 5.524, 0.0], [0.0, 0.0, 44.183]], "sites_fractional": [["Ga", 0.9993, 0.4975, 0.6344], ["Ga", 0.1688, 0.8325, 0.6381], ["Ga", 0.0005, 0.9982, 0.635], ["Ga", 0.1689, 0.3334, 0.6362], ["Ga", 0.335, 0.6677, 0.6346], ["Ga", 0.3341, 0.1659, 0.6353], ["Ga", 0.503, 0.4997, 0.6355], ["Ga", 0.6705, 0.8372, 0.6334], ["Ga", 0.5024, 0.0014, 0.6335], ["Ga", 0.6673, 0.3291, 0.6338], ["Ga", 0.836, 0.6645, 0.6351], ["Ga", 0.8373, 0.1668, 0.636], ["N", 0.1658, 0.6663, 0.6209], ["N", 0.3328, 0.9989, 0.6209], ["N", 0.1676, 0.1662, 0.6213], ["N", 0.3356, 0.4994, 0.6213], ["N", 0.5022, 0.8344, 0.6197], ["N", 0.5006, 0.3314, 0.6208], ["N", 0.6699, 0.6677, 0.6213], ["N", 0.8377, 0.0017, 0.6197], ["N", 0.6711, 0.1656, 0.6197], ["N", 0.8329, 0.4978, 0.6199], ["N", 0.0027, 0.8324, 0.6214], ["N", 0.0036, 0.3332, 0.6207], ["Ga", 0.1664, 0.6672, 0.5767], ["Ga", 0.3325, 0.9994, 0.5767], ["Ga", 0.1667, 0.1668, 0.5767], ["Ga", 0.3333, 0.4997, 0.5768], ["Ga", 0.5002, 0.8336, 0.5759], ["Ga", 0.4999, 0.3328, 0.5765], ["Ga", 0.6673, 0.6668, 0.5766], ["Ga", 0.8342, 0.0008, 0.5761], ["Ga", 0.6678, 0.1665, 0.576], ["Ga", 0.8335, 0.4998, 0.5761], ["Ga", 0.0009, 0.8333, 0.5769], ["Ga", 0.0005, 0.3331, 0.5766], ["N", 0.0, 0.5, 0.5618], ["N", 0.1667, 0.8333, 0.5618], ["N", 0.0, 0.0, 0.5618], ["N", 0.1667, 0.3333, 0.5618], ["N", 0.3333, 0.6667, 0.5618], ["N", 0.3333, 0.1667, 0.5618], ["N", 0.5, 0.5, 0.5618], ["N", 0.6667, 0.8333, 0.5618], ["N", 0.5, 0.0, 0.5618], ["N", 0.6667, 0.3333, 0.5618], ["N", 0.8333, 0.6667, 0.5618], ["N", 0.8333, 0.1667, 0.5618], ["Ga", 0.0, 0.5, 0.5175], ["Ga", 0.1667, 0.8333, 0.5175], ["Ga", 0.0, 0.0, 0.5175], ["Ga", 0.1667, 0.3333, 0.5175], ["Ga", 0.3333, 0.6667, 0.5175], ["Ga", 0.3333, 0.1667, 0.5175], ["Ga", 0.5, 0.5, 0.5175], ["Ga", 0.6667, 0.8333, 0.5175], ["Ga", 0.5, 0.0, 0.5175], ["Ga", 0.6667, 0.3333, 0.5175], ["Ga", 0.8333, 0.6667, 0.5175], ["Ga", 0.8333, 0.1667, 0.5175], ["N", 0.1667, 0.6667, 0.503], ["N", 0.3333, 1.0, 0.503], ["N", 0.1667, 0.1667, 0.503], ["N", 0.3333, 0.5, 0.503], ["N", 0.5, 0.8333, 0.503], ["N", 0.5, 0.3333, 0.503], ["N", 0.6667, 0.6667, 0.503], ["N", 0.8333, 1.0, 0.503], ["N", 0.6667, 0.1667, 0.503], ["N", 0.8333, 0.5, 0.503], ["N", 0.0, 0.8333, 0.503], ["N", 1.0, 0.3333, 0.503], ["Ga", 0.1667, 0.6667, 0.4587], ["Ga", 0.3333, 1.0, 0.4587], ["Ga", 0.1667, 0.1667, 0.4587], ["Ga", 0.3333, 0.5, 0.4587], ["Ga", 0.5, 0.8333, 0.4587], ["Ga", 0.5, 0.3333, 0.4587], ["Ga", 0.6667, 0.6667, 0.4587], ["Ga", 0.8333, 1.0, 0.4587], ["Ga", 0.6667, 0.1667, 0.4587], ["Ga", 0.8333, 0.5, 0.4587], ["Ga", 0.0, 0.8333, 0.4587], ["Ga", 1.0, 0.3333, 0.4587], ["N", 0.0, 0.5, 0.4442], ["N", 0.1667, 0.8333, 0.4442], ["N", 0.0, 0.0, 0.4442], ["N", 0.1667, 0.3333, 0.4442], ["N", 0.3333, 0.6667, 0.4442], ["N", 0.3333, 0.1667, 0.4442], ["N", 0.5, 0.5, 0.4442], ["N", 0.6667, 0.8333, 0.4442], ["N", 0.5, 0.0, 0.4442], ["N", 0.6667, 0.3333, 0.4442], ["N", 0.8333, 0.6667, 0.4442], ["N", 0.8333, 0.1667, 0.4442], ["Ga", 0.0, 0.5, 0.3999], ["Ga", 0.1667, 0.8333, 0.3999], ["Ga", 0.0, 0.0, 0.3999], ["Ga", 0.1667, 0.3333, 0.3999], ["Ga", 0.3333, 0.6667, 0.3999], ["Ga", 0.3333, 0.1667, 0.3999], ["Ga", 0.5, 0.5, 0.3999], ["Ga", 0.6667, 0.8333, 0.3999], ["Ga", 0.5, 0.0, 0.3999], ["Ga", 0.6667, 0.3333, 0.3999], ["Ga", 0.8333, 0.6667, 0.3999], ["Ga", 0.8333, 0.1667, 0.3999], ["N", 0.1667, 0.6667, 0.3854], ["N", 0.3333, 1.0, 0.3854], ["N", 0.1667, 0.1667, 0.3854], ["N", 0.3333, 0.5, 0.3854], ["N", 0.5, 0.8333, 0.3854], ["N", 0.5, 0.3333, 0.3854], ["N", 0.6667, 0.6667, 0.3854], ["N", 0.8333, 1.0, 0.3854], ["N", 0.6667, 0.1667, 0.3854], ["N", 0.8333, 0.5, 0.3854], ["N", 0.0, 0.8333, 0.3854], ["N", 1.0, 0.3333, 0.3854], ["H", 0.3333, 1.0, 0.3623], ["H", 0.1667, 0.1667, 0.3623], ["H", 0.3333, 0.5, 0.3623], ["H", 0.5, 0.8333, 0.3623], ["H", 0.6667, 0.6667, 0.3623], ["H", 0.6667, 0.1667, 0.3623], ["H", 0.8333, 0.5, 0.3623], ["H", 0.0, 0.8333, 0.3623], ["H", 1.0, 0.3333, 0.3623], ["Ga", 0.9976, 0.4985, 0.0017], ["Ga", 0.1604, 0.83, 0.9931], ["Ga", 0.9978, 0.9995, 0.0023], ["Ga", 0.1647, 0.331, 0.0005], ["Ga", 0.3309, 0.6681, 0.0018], ["Ga", 0.334, 0.1668, 0.0014], ["Ga", 0.4979, 0.5049, 0.0001], ["Ga", 0.6635, 0.8326, 0.9984], ["Ga", 0.5024, 0.0052, 0.9982], ["Ga", 0.6701, 0.3416, 0.9989], ["Ga", 0.8294, 0.6699, 0.0016], ["Ga", 0.8319, 0.167, 0.0007], ["N", 0.1652, 0.6704, 0.0139], ["N", 0.3295, 0.9949, 0.0122], ["N", 0.1664, 0.1654, 0.0156], ["N", 0.3298, 0.4999, 0.0145], ["N", 0.4992, 0.8367, 0.0138], ["N", 0.499, 0.3375, 0.0142], ["N", 0.6615, 0.6689, 0.0158], ["N", 0.8294, 0.9979, 0.0146], ["N", 0.6673, 0.1727, 0.0143], ["N", 0.8346, 0.505, 0.0151], ["N", 0.0021, 0.8335, 0.0138], ["N", 0.9991, 0.3313, 0.0149], ["Ga", 0.1665, 0.6685, 0.0582], ["Ga", 0.3321, 0.9976, 0.0574], ["Ga", 0.1669, 0.1666, 0.0593], ["Ga", 0.3332, 0.4998, 0.0588], ["Ga", 0.5008, 0.8346, 0.0583], ["Ga", 0.5003, 0.3343, 0.0585], ["Ga", 0.6658, 0.6674, 0.0592], ["Ga", 0.8322, 0.9991, 0.0588], ["Ga", 0.6664, 0.1676, 0.0584], ["Ga", 0.833, 0.5004, 0.0589], ["Ga", 0.0017, 0.8331, 0.0582], ["Ga", 0.9999, 0.3327, 0.059], ["N", 0.0, 0.5, 0.0733], ["N", 0.1667, 0.8333, 0.0733], ["N", 0.0, 0.0, 0.0733], ["N", 0.1667, 0.3333, 0.0733], ["N", 0.3333, 0.6667, 0.0733], ["N", 0.3333, 0.1667, 0.0733], ["N", 0.5, 0.5, 0.0733], ["N", 0.6667, 0.8333, 0.0733], ["N", 0.5, 0.0, 0.0733], ["N", 0.6667, 0.3333, 0.0733], ["N", 0.8333, 0.6667, 0.0733], ["N", 0.8333, 0.1667, 0.0733], ["Ga", 0.0, 0.5, 0.1176], ["Ga", 0.1667, 0.8333, 0.1176], ["Ga", 0.0, 0.0, 0.1176], ["Ga", 0.1667, 0.3333, 0.1176], ["Ga", 0.3333, 0.6667, 0.1176], ["Ga", 0.3333, 0.1667, 0.1176], ["Ga", 0.5, 0.5, 0.1176], ["Ga", 0.6667, 0.8333, 0.1176], ["Ga", 0.5, 0.0, 0.1176], ["Ga", 0.6667, 0.3333, 0.1176], ["Ga", 0.8333, 0.6667, 0.1176], ["Ga", 0.8333, 0.1667, 0.1176], ["N", 0.1667, 0.6667, 0.1321], ["N", 0.3333, 1.0, 0.1321], ["N", 0.1667, 0.1667, 0.1321], ["N", 0.3333, 0.5, 0.1321], ["N", 0.5, 0.8333, 0.1321], ["N", 0.5, 0.3333, 0.1321], ["N", 0.6667, 0.6667, 0.1321], ["N", 0.8333, 1.0, 0.1321], ["N", 0.6667, 0.1667, 0.1321], ["N", 0.8333, 0.5, 0.1321], ["N", 0.0, 0.8333, 0.1321], ["N", 1.0, 0.3333, 0.1321], ["Ga", 0.1667, 0.6667, 0.1763], ["Ga", 0.3333, 1.0, 0.1763], ["Ga", 0.1667, 0.1667, 0.1763], ["Ga", 0.3333, 0.5, 0.1763], ["Ga", 0.5, 0.8333, 0.1763], ["Ga", 0.5, 0.3333, 0.1763], ["Ga", 0.6667, 0.6667, 0.1763], ["Ga", 0.8333, 1.0, 0.1763], ["Ga", 0.6667, 0.1667, 0.1763], ["Ga", 0.8333, 0.5, 0.1763], ["Ga", 0.0, 0.8333, 0.1763], ["Ga", 1.0, 0.3333, 0.1763], ["N", 0.0, 0.5, 0.1908], ["N", 0.1667, 0.8333, 0.1908], ["N", 0.0, 0.0, 0.1908], ["N", 0.1667, 0.3333, 0.1908], ["N", 0.3333, 0.6667, 0.1908], ["N", 0.3333, 0.1667, 0.1908], ["N", 0.5, 0.5, 0.1908], ["N", 0.6667, 0.8333, 0.1908], ["N", 0.5, 0.0, 0.1908], ["N", 0.6667, 0.3333, 0.1908], ["N", 0.8333, 0.6667, 0.1908], ["N", 0.8333, 0.1667, 0.1908], ["Ga", 0.0, 0.5, 0.2351], ["Ga", 0.1667, 0.8333, 0.2351], ["Ga", 0.0, 0.0, 0.2351], ["Ga", 0.1667, 0.3333, 0.2351], ["Ga", 0.3333, 0.6667, 0.2351], ["Ga", 0.3333, 0.1667, 0.2351], ["Ga", 0.5, 0.5, 0.2351], ["Ga", 0.6667, 0.8333, 0.2351], ["Ga", 0.5, 0.0, 0.2351], ["Ga", 0.6667, 0.3333, 0.2351], ["Ga", 0.8333, 0.6667, 0.2351], ["Ga", 0.8333, 0.1667, 0.2351], ["N", 0.1667, 0.6667, 0.2496], ["N", 0.3333, 1.0, 0.2496], ["N", 0.1667, 0.1667, 0.2496], ["N", 0.3333, 0.5, 0.2496], ["N", 0.5, 0.8333, 0.2496], ["N", 0.5, 0.3333, 0.2496], ["N", 0.6667, 0.6667, 0.2496], ["N", 0.8333, 1.0, 0.2496], ["N", 0.6667, 0.1667, 0.2496], ["N", 0.8333, 0.5, 0.2496], ["N", 0.0, 0.8333, 0.2496], ["N", 1.0, 0.3333, 0.2496], ["H", 0.3333, 1.0, 0.2727], ["H", 0.1667, 0.1667, 0.2727], ["H", 0.3333, 0.5, 0.2727], ["H", 0.5, 0.8333, 0.2727], ["H", 0.6667, 0.6667, 0.2727], ["H", 0.6667, 0.1667, 0.2727], ["H", 0.8333, 0.5, 0.2727], ["H", 0.0, 0.8333, 0.2727], ["H", 1.0, 0.3333, 0.2727], ["O", 0.372, 0.0002, 0.7787], ["Ti", 0.3342, 0.02, 0.7025], ["N", 0.5329, 0.9443, 0.8549], ["Sc", 0.2582, 0.0991, 0.8706], ["N", 0.8487, 0.1624, 0.679], ["O", 0.5148, 0.6758, 0.7179], ["O", 0.5999, 0.0156, 0.7934], ["O", 0.629, 0.6027, 0.755], ["O", 0.1653, 0.3224, 0.6787], ["O", 0.2302, 0.216, 0.9044], ["N", 0.507, 0.1177, 0.7282], ["O", 0.0163, 0.4923, 0.9609], ["O", 0.4371, 0.8113, 0.9075], ["O", 0.5362, 0.04, 0.9569], ["Ti", 0.4829, 0.6871, 0.9371], ["O", 0.3926, 0.0969, 0.9009], ["O", 0.6318, 0.1055, 0.9047], ["Ti", 0.8543, 0.017, 0.6989], ["N", 0.3438, 0.6929, 0.6765], ["Sc", 0.1432, 0.7224, 0.8394], ["O", 0.8237, 0.1451, 0.9591], ["O", 0.8088, 0.6222, 0.9094], ["O", 0.5208, 0.7308, 0.8289], ["O", 0.7957, 0.6915, 0.9619], ["O", 0.9951, 0.5193, 0.8451], ["Ti", 0.4451, 0.9651, 0.8889], ["Ti", 0.342, 0.6589, 0.799], ["O", 0.9782, 0.2272, 0.7909], ["N", 0.1104, 0.5246, 0.7276], ["Ti", 0.0451, 0.1443, 0.7685], ["O", 0.6828, 0.3191, 0.6754], ["O", 0.0686, 0.8203, 0.8127], ["Sc", 0.1633, 0.9455, 0.7758], ["O", 0.5093, 0.5521, 0.9578], ["O", 0.744, 0.5336, 0.8399], ["O", 0.2183, 0.4485, 0.9017], ["Ti", 0.0001, 0.3422, 0.7063], ["O", 0.4939, 0.6227, 0.8961], ["O", 0.0991, 0.362, 0.8413], ["Ti", 0.3676, 0.402, 0.893], ["O", 0.6583, 0.3192, 0.8767], ["O", 0.5145, 0.4903, 0.6765], ["O", 0.8129, 0.078, 0.8495], ["O", 0.3711, 0.8504, 0.7217], ["O", 0.3185, 0.155, 0.6779], ["O", 0.5069, 0.0243, 0.6752], ["Ti", 0.9146, 0.9981, 0.8688], ["Ti", 0.3863, 0.3621, 0.7758], ["Sc", 0.851, 0.5132, 0.8782], ["O", 0.1978, 0.0363, 0.7259], ["N", 0.1734, 0.8356, 0.682], ["Sc", 0.9946, 0.8118, 0.7079], ["O", 0.1204, 0.7836, 0.7474], ["O", 0.3349, 0.471, 0.7977], ["O", 0.9753, 0.7231, 0.8642], ["O", 0.3252, 0.6598, 0.9587], ["O", 0.9042, 0.3286, 0.8854], ["O", 0.1395, 0.578, 0.7929], ["Ti", 0.6556, 0.1563, 0.7023], ["O", 0.8297, 0.3186, 0.7204], ["Ti", 0.0997, 0.4587, 0.8759], ["N", 0.0262, 0.1807, 0.7257], ["Ti", 0.4509, 0.7269, 0.8678], ["Ti", 0.6917, 0.0225, 0.9363], ["N", 0.3519, 0.357, 0.7324], ["Ti", 0.4999, 0.9718, 0.7543], ["O", 0.9856, 0.4841, 0.6766], ["O", 0.0738, 0.6042, 0.9007], ["N", 0.8091, 0.8474, 0.8434], ["O", 0.9803, 0.9557, 0.7728], ["O", 0.1739, 0.2977, 0.9599], ["N", 0.2266, 0.1981, 0.788], ["Ti", 0.8739, 0.7243, 0.8297], ["Ti", 0.0437, 0.5947, 0.7575], ["N", 0.671, 0.3813, 0.9574], ["Ti", 0.7197, 0.4944, 0.7648], ["Sc", 0.5216, 0.2064, 0.9335], ["Ti", 0.2183, 0.7011, 0.7017], ["O", 0.6494, 0.4298, 0.7249], ["N", 0.3552, 0.3355, 0.8539], ["Ti", 0.6831, 0.9145, 0.8242], ["O", 0.0063, 0.0024, 0.9601], ["N", 0.6448, 0.839, 0.954], ["Ti", 0.1472, 0.6289, 0.9399], ["O", 0.7199, 0.8828, 0.7857], ["O", 0.8371, 0.8486, 0.7244], ["Ti", 0.2038, 0.2846, 0.828], ["O", 0.3307, 0.1598, 0.959], ["O", 0.9811, 0.9823, 0.6774], ["N", 0.731, 0.2637, 0.828], ["O", 0.6538, 0.9923, 0.7242], ["Ti", 0.6144, 0.3302, 0.8361], ["O", 0.0922, 0.1077, 0.848], ["O", 0.5638, 0.3754, 0.7895], ["Ti", 0.5165, 0.8129, 0.6989], ["Ti", 0.8177, 0.4802, 0.698], ["Ti", 0.6666, 0.5228, 0.9382], ["Ti", 0.0829, 0.8068, 0.9025], ["Ti", 0.2101, 0.2205, 0.7067], ["O", 0.3268, 0.8145, 0.8172], ["Ti", 0.5253, 0.5097, 0.7162], ["O", 0.8948, 0.605, 0.7309], ["O", 0.8067, 0.9786, 0.9061], ["O", 0.2716, 0.6307, 0.8576], ["Ti", 0.1722, 0.1539, 0.9428], ["Ti", 0.7439, 0.1979, 0.8679], ["O", 0.826, 0.6769, 0.7876], ["Sc", 0.9495, 0.3813, 0.8101], ["O", 0.4258, 0.7598, 0.769], ["O", 0.8527, 0.645, 0.6768], ["N", 0.1386, 0.7901, 0.9479], ["O", 0.509, 0.392, 0.9133], ["Sc", 0.8599, 0.855, 0.9324], ["O", 0.87, 0.4609, 0.7777], ["O", 0.2394, 0.8793, 0.8749], ["N", 0.0331, 0.9402, 0.9004], ["Ti", 0.4575, 0.0038, 0.8171], ["O", 0.4316, 0.137, 0.8377], ["O", 0.6781, 0.8697, 0.6749], ["Ti", 0.7828, 0.7927, 0.7635]]}, "definitions": "The barrier for holes is the channel's valence edge less the insulator's, and that for electrons is the insulator's conduction edge less the channel's. By our own rule, the glass's valence edge passes over one filled level for every 20 anions, which in oxides usually puts it 0.2 to 0.7 eV under the highest, and with nitrogen can put it further. Its conduction edge passes over up to as many empty levels that are spread over fewer than ten atoms.", "run_times": ["r²SCAN and HSE06 on the channel's crystal (4 atoms): 11 s on 16 vCPUs (Intel Xeon).", "melt, quench and vibrations of the glass with PET-MAD, 6 runs (109 atoms): 1,769 to 2,134 s each on 4 vCPUs (AMD EPYC).", "r²SCAN relaxation of the glass in the DFT code, 6 runs (109 atoms): 274 to 706 s each on 16 vCPUs (Intel Xeon).", "levels of the glass in the DFT code, once with HSE06 and twice with dielectric-dependent PBE0, 6 runs (109 atoms): 483 to 839 s each on 16 vCPUs (Intel Xeon).", "melt and quench of the insulator on the channel with PET-MAD, 10 runs (288 atoms): 1,456 to 1,763 s each on 16 vCPUs (AMD EPYC).", "r²SCAN relaxation of the stack in the DFT code, 10 runs (378 atoms): 336 to 962 s each on 16 vCPUs (AMD EPYC, Intel Xeon)."]}